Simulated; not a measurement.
{"formula": "Rb3Mn2GeBr9", "space_group": "P-3m1", "property": "magnetic ground state among collinear orders", "method": {"name": "r²SCAN+U+rVV10 (U = 1.7 eV on Mn)", "program": "dft", "known_error": "On oxides and halides with a U in our tests, it told rightly whether a magnet has a net moment or is an antiferromagnet in 158 of 184, missed measured ordered moments by 0.3 μB on average, and gave an order to 10 of 11 that really have none. Its competing phases and elements may have used any of our builds. Put on one zero, their energies agreed within 0.13 meV per atom in nine of ten, but about one magnetic run in fifty ended in another state."}, "notes": ["The moments are spins alone, and a site's is that within a sphere whose radius is about 0.4 of its atom's shortest bond.", "In our tests on five chlorides and bromides, the gap in r²SCAN with a U was up to 1.5 eV too narrow."], "caution": "Some of these results are doubtful; see the notes after them.", "values": {"magnetic_order": "antiferromagnetic", "kind_of_order_is_decided_in_this_method": true, "net_moment_μB_per_formula_unit": 0.0, "site_moments_μB": {"Mn": [4.5, -4.5]}, "list_of_orders": [{"order": "the ground state's order (spins opposed in all of the Mn–Mn pairs at 5.33 Å and all at 7.67 Å)", "energy_meV_per_magnetic_atom": -15.3}, {"order": "spins opposed in all of the Mn–Mn pairs at 5.33 Å and none at 7.67 Å", "energy_meV_per_magnetic_atom": -13.3}, {"order": "spins opposed in 2/3 of the Mn–Mn pairs at 5.33 Å and 1/3 at 7.67 Å", "energy_meV_per_magnetic_atom": -11.7}, {"order": "spins opposed in 2/3 of the Mn–Mn pairs at 5.33 Å and 2/3 at 7.67 Å", "energy_meV_per_magnetic_atom": -7.9}, {"order": "parallel spins", "energy_meV_per_magnetic_atom": 0}]}, "structure": {"cell": {"a": 7.603, "c": 9.314}, "sites": [["Rb", "1a", 0, 0, 0], ["Rb", "2d", "1/3", "2/3", 0.3333], ["Mn", "2d", "1/3", "2/3", 0.8373], ["Ge", "1b", 0, 0, 0.5], ["Br", "3e", 0.5, 0, 0], ["Br", "6i", 0.1695, 0.8305, 0.6706]], "relaxed_in": "r²SCAN+U+rVV10 (U = 1.7 eV on Mn)", "starting_structure": "a calculated one from the Alexandria database"}, "ground_state": {"method": "r²SCAN+U+rVV10", "program": "dft", "energy_above_hull_meV_per_atom": 31}, "notes_on_the_results": {"notes": ["By their coarse meshes of k-points, the list's energies can be several meV off.", "Spins are opposed in all of the Mn–Mn pairs at 5.33 Å and in none at 7.60 Å. The spins form alternating (001) layers, 3.0 to 6.3 Å apart. The pairs that Br bridges at over 140° are Mn–Br–Mn at 5.33 Å (180°), all opposed.", "This is the lowest state found from eight collinear starts. The list's distances and energies, per Mn, are from rougher runs with fewer k-points, on the structure relaxed from parallel spins. With the full k-points, and relaxed only where that promised a gain, this state lies 15.3 meV per Mn below parallel spins. Relaxing this order promised next to no gain, so its structure is the one to which the parallel start relaxed. In rougher runs, whose k-points may differ, another magnetic order lies only 1.9 meV per Mn above the one that is given, and has a gap in r²SCAN+U+rVV10 that is about 0.4 eV narrower. The list leaves out further states, from −7.9 up."]}}